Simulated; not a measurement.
{"formula": "LaAc(AsO4)2", "space_group": "I-4m2", "property": "Bader charges", "method": {"name": "r²SCAN, with Bader's analysis of the density", "program": "our DFT code", "known_error": "In our tests on over 100 crystals, our DFT code's and VASP's mean charges of an element differed by 0.01 e in the median, and by about 0.3 e at most, in perchlorates, where our DFT code's match a calculation with all the electrons."}, "notes": ["A Bader charge is not an oxidation state: in a salt it's usually smaller, and in an alloy it also counts how the atoms share the space.", "Our own script averages the atoms' charges, and gives any maximum of the density on a bond between two like atoms of a non-metal or metalloid to those atoms.", "The values leave out spin–orbit coupling.", "The remaining notes are on the crystal's structure and ground state.", "The gap in r²SCAN is typically 20 to 30% too narrow, by our tests."], "structure": {"cell": {"a": 7.493, "c": 6.647}, "sites": [["La", "2a", 0, 0, 0], ["Ac", "2c", 0, 0.5, 0.25], ["As", "2b", 0, 0, 0.5], ["As", "2d", 0, 0.5, 0.75], ["O", "8i", 0.1731, 0, 0.6631], ["O", "8i", 0.3222, 0, 0.0921]], "relaxed_in": "r²SCAN", "starting_structure": "a calculated one from the Alexandria database"}, "values": {"mean_charges_e": {"La": 2.3, "Ac": 2.4, "As": 2.83, "O": -1.3}, "mean_basin_volumes_Å3": {"La": 18.3, "Ac": 20.6, "As": 7.8, "O": 16.5}}, "ground_state": {"method": "r²SCAN", "program": "our DFT code", "energy_above_hull_meV_per_atom": 37, "magnetic_order": "none"}, "run_times": {"this_property": ["Our DFT code, r²SCAN single point with Bader charges (12 atoms, 6×6×6 k-mesh): 32 s on 4 vCPUs (Intel Xeon)."]}}